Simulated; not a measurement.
{"formula": "TlScSnCl6", "space_group": "P312", "property": "effective masses", "method": {"name": "r²SCAN+rVV10 without spin–orbit coupling or phonons, as the bare bands' conductivity masses, averaged over each edge's carriers at 300 K", "program": "The DFT code and BoltzTraP2 26.3.1"}, "notes": ["A carrier's mass is the harmonic mean over directions.", "The distance to the next band is the least at one k-point, among the states within 0.1 eV of the edge.", "A density-of-states mass gives the effective density of states at 300 K, and can lie under the conductivity mass where a band isn't parabolic.", "Spin–orbit coupling on its heavy atoms can change the masses markedly.", "Coordinates of k are in the reciprocal axes of the conventional cell.", "The remaining notes are on the crystal's structure and ground state.", "The gap of a halide in r²SCAN+rVV10 is typically 25 to 35% too narrow, by our tests."], "caution": "Some of these results are doubtful; see the notes after them.", "values": {"electron_mass_mₑ": 7.3, "electron_masses_by_direction_mₑ": {"in the ab plane": 12, "along c": 4.1}, "electron_density_of_states_mass_mₑ": 13, "effective_density_of_conduction_states_at_300_K_per_cm3": 1.1e+21, "conduction_bottom_at": "near k = (0.18, 0.18, 0.47)", "distance_to_the_next_conduction_band_eV": 0.0, "hole_mass_mₑ": 6.2, "hole_masses_by_direction_mₑ": {"in the ab plane": 6.7, "along c": 5.4}, "hole_density_of_states_mass_mₑ": 5.4, "effective_density_of_valence_states_at_300_K_per_cm3": 3.2e+20, "valence_top_at": "Γ", "distance_to_the_next_valence_band_eV": 0.72}, "structure": {"cell": {"a": 7.027, "c": 6.415}, "sites": [["Tl", "1a", 0, 0, 0], ["Sc", "1d", "1/3", "2/3", 0.5], ["Sn", "1f", "2/3", "1/3", 0.5], ["Cl", "6l", 0.0346, 0.3887, 0.2731]], "relaxed_in": "r²SCAN+rVV10", "starting_structure": "a calculated one from the Alexandria database"}, "ground_state": {"method": "r²SCAN+rVV10", "program": "dft", "energy_above_hull_meV_per_atom": 43, "magnetic_order": "none"}, "notes_on_the_results": {"on_the_method": {"known_error": "We have no test on bands as narrow as its electrons' and holes', whose masses depend strongly on the functional, and whose real carriers often hop as small polarons."}}, "run_times": {"this_property": ["r²SCAN+rVV10 single point with band energies, 3 runs (9 atoms, 4×4×4 k-mesh): from 9 s (bands at 1 k-point) to 17 s (bands at 37 k-points) on 4 vCPUs (Intel Xeon), summing to 40 s.", "r²SCAN+rVV10 single point with band energies, 3 runs (9 atoms, 4×4×4 k-mesh): from 8 s (bands at 149 k-points) to 16 s (bands at 320 k-points) on 16 vCPUs, summing to 40 s.", "BoltzTraP2, band interpolation and Boltzmann transport (9 atoms, 4 bands, 151 irreducible k-points): 5 s on 4 vCPUs (AMD EPYC).", "Together these used 14 vCPU-minutes."]}}